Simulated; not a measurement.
{"series": "CH3C(C)OH* → CH3C(C)O* + H*, on the clean faces of conductors", "what_changes": "the face", "about": "These values are gathered from the members' own records, and the series may have further members that aren't given here. A pair of members is compared in the methods that have both. The methods disagree on it if two put it in opposite orders, each by more than any stated margin, and it's otherwise too close to tell if one is within that margin. Signs are counted likewise. A percentage is null where the mean size is within the margin. Agreement between methods doesn't show that they're right.", "quantities": [{"quantity": "the reaction's energy, in eV", "methods_and_checks": ["Plane-wave PAW DFT. rev-vdW-DF2 made the structures and vibrations, from starts that learned potentials proposed, and r²SCAN+rVV10, optB88-vdW and RPBE are single points on those structures. optB88-vdW is close kin to rev-vdW-DF2, so their agreement shows little, and RPBE has no dispersion, so it binds large fragments too weakly. A star marks what is adsorbed. Each fragment is alone in its cell on a clean face, where a film that grows is crowded and rough. Energies are electronic, with no zero-point energy unless they say so. Against 9 binding energies of H, O and small molecules on Ru, Rh and Ir, derived from measurements, the mean absolute error was 0.33 eV (29% of the mean size) in rev-vdW-DF2, 0.49 (43%) in r²SCAN+rVV10, 0.33 (29%) in optB88-vdW and 0.29 (25%) in RPBE. In rev-vdW-DF2, all of them were too strong. RPBE's error is mostly that of NH₃ and two alkanes, which it binds too weakly or not at all. In rev-vdW-DF2, 7 differences between them of over 0.2 eV (0.61 on average) were 25% off, and 100% had the right sign. So rev-vdW-DF2 missed our pass mark (0.2 eV and 25%, with differences under 50% off and 85% right in sign). Trends between faces are barely tested. No measured case had a halogen, a precursor or a large ligand, or was on Mo or a compound."], "members": [{"member": "CsCl-type RuSi(110)", "rev-vdW-DF2": -0.02, "r²SCAN+rVV10": 0.05, "optB88-vdW": -0.14, "RPBE": 0.15}, {"member": "Ir(111)", "rev-vdW-DF2": 0.22, "r²SCAN+rVV10": 0.2, "optB88-vdW": 0.16, "RPBE": 0.08}, {"member": "Rh(111)", "rev-vdW-DF2": 0.07, "r²SCAN+rVV10": -0.05, "optB88-vdW": 0.09, "RPBE": 0.22}, {"member": "Ru(0001)", "rev-vdW-DF2": -0.2, "r²SCAN+rVV10": -0.28, "optB88-vdW": -0.16, "RPBE": 0.01}], "agreement": {"margin": 0.05, "all methods but RPBE": {"on_each_member's_sign": {"agree": 2, "disagree": 0, "too_close_to_tell": 2}, "on_each_pair's_order": {"agree": 4, "disagree": 1, "too_close_to_tell": 1}}, "all methods": {"on_each_member's_sign": {"agree": 1, "disagree": 1, "too_close_to_tell": 2}, "on_each_pair's_order": {"agree": 2, "disagree": 3, "too_close_to_tell": 1}}, "r²SCAN+rVV10 against rev-vdW-DF2": {"on_each_member's_sign": {"agree": 2, "disagree": 0, "too_close_to_tell": 2}, "on_each_pair's_order": {"agree": 5, "disagree": 1}, "mean_difference": -0.0375, "mean_absolute_difference_as_percent_of_the_mean_size": 56.9, "mean_absolute_difference_in_changes_between_members_as_percent_of_their_mean_size": 46.7}, "optB88-vdW against rev-vdW-DF2": {"on_each_member's_sign": {"agree": 3, "disagree": 0, "too_close_to_tell": 1}, "on_each_pair's_order": {"agree": 5, "disagree": 0, "too_close_to_tell": 1}, "mean_difference": -0.03, "mean_absolute_difference_as_percent_of_the_mean_size": 47.1, "mean_absolute_difference_in_changes_between_members_as_percent_of_their_mean_size": 41.5}, "RPBE against rev-vdW-DF2": {"on_each_member's_sign": {"agree": 2, "disagree": 0, "too_close_to_tell": 2}, "on_each_pair's_order": {"agree": 4, "disagree": 2}, "mean_difference": 0.0975, "mean_absolute_difference_as_percent_of_the_mean_size": 131.4, "mean_absolute_difference_in_changes_between_members_as_percent_of_their_mean_size": 79.3}}}, {"quantity": "the barrier, as the rise from the reactants to the highest of them, the top and the products, in eV", "methods_and_checks": ["Plane-wave PAW DFT. rev-vdW-DF2 made the structures and vibrations, from starts that learned potentials proposed, and r²SCAN+rVV10, optB88-vdW and RPBE are single points on those structures. optB88-vdW is close kin to rev-vdW-DF2, so their agreement shows little, and RPBE has no dispersion, so it binds large fragments too weakly. A star marks what is adsorbed. Each fragment is alone in its cell on a clean face, where a film that grows is crowded and rough. Energies are electronic, with no zero-point energy unless they say so. Against 15 barriers of small molecules on Ru, Rh, Ir and NiAl, derived from measurements (three are those of functionals that match molecular beams, one of them RPBE), the mean absolute error was 0.41 eV (46% of the mean size) in rev-vdW-DF2, 0.50 (55%) in r²SCAN+rVV10, 0.35 (39%) in optB88-vdW and 0.16 (18%) in RPBE. On average rev-vdW-DF2 put the 7 from the gas 0.56 eV (77%) too low, the 5 splittings on the surface 0.29 eV (31%) too low and the 3 recombinations 0.28 eV (22%) too high. In rev-vdW-DF2, 29 differences between them of over 0.2 eV (0.87 on average) were 58% off, and 86% had the right sign. So rev-vdW-DF2 missed our pass mark (0.2 eV and 25%, with differences under 50% off and 85% right in sign). RPBE met it. Trends between faces are barely tested. No measured case had a halogen, a precursor or a large ligand, or was on Mo or a silicide."], "members": [{"member": "CsCl-type RuSi(110)", "rev-vdW-DF2": 0.58, "r²SCAN+rVV10": 0.67, "optB88-vdW": 0.59, "RPBE": 0.58}, {"member": "Ir(111)", "rev-vdW-DF2": 0.43, "r²SCAN+rVV10": 0.49, "optB88-vdW": 0.44, "RPBE": 0.38}, {"member": "Rh(111)", "rev-vdW-DF2": 0.56, "r²SCAN+rVV10": 0.63, "optB88-vdW": 0.57, "RPBE": 0.5}, {"member": "Ru(0001)", "rev-vdW-DF2": 0.6, "r²SCAN+rVV10": 0.67, "optB88-vdW": 0.62, "RPBE": 0.57}], "agreement": {"margin": 0.05, "all methods but RPBE": {"on_each_member's_sign": {"agree": 4, "disagree": 0}, "on_each_pair's_order": {"agree": 3, "disagree": 0, "too_close_to_tell": 3}}, "all methods": {"on_each_member's_sign": {"agree": 4, "disagree": 0}, "on_each_pair's_order": {"agree": 3, "disagree": 0, "too_close_to_tell": 3}}, "r²SCAN+rVV10 against rev-vdW-DF2": {"on_each_member's_sign": {"agree": 4, "disagree": 0}, "on_each_pair's_order": {"agree": 3, "disagree": 0, "too_close_to_tell": 3}, "mean_difference": 0.0725, "mean_absolute_difference_as_percent_of_the_mean_size": 13.4, "mean_absolute_difference_in_changes_between_members_as_percent_of_their_mean_size": 17.0}, "optB88-vdW against rev-vdW-DF2": {"on_each_member's_sign": {"agree": 4, "disagree": 0}, "on_each_pair's_order": {"agree": 3, "disagree": 0, "too_close_to_tell": 3}, "mean_difference": 0.0125, "mean_absolute_difference_as_percent_of_the_mean_size": 2.3, "mean_absolute_difference_in_changes_between_members_as_percent_of_their_mean_size": 5.7}, "RPBE against rev-vdW-DF2": {"on_each_member's_sign": {"agree": 4, "disagree": 0}, "on_each_pair's_order": {"agree": 3, "disagree": 0, "too_close_to_tell": 3}, "mean_difference": -0.035, "mean_absolute_difference_as_percent_of_the_mean_size": 6.5, "mean_absolute_difference_in_changes_between_members_as_percent_of_their_mean_size": 37.7}}}]}